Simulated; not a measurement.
{"formula": "KBr", "space_group": "Fm-3m", "property": "relaxed structure and ground state", "method": {"name": "r²SCAN+D3", "program": "dft", "in_general": "The crystal is relaxed with density functional theory in a plane-wave PAW code, using r²SCAN+D3, with spin. That is r²SCAN, a meta-GGA functional, with the D3(BJ) correction for dispersion forces. DFT starts from a learned potential's guess (PET-MAD or PET-OMat) where that lies near the starting structure, and from the starting structure too where the guess goes far. A few collinear magnetic orders are tried wherever a moment survives, and the relaxation keeps the starting symmetry unless such an order lowers it. All this is at 0 K, for perfectly ordered crystals, without zero-point energy, spin–orbit coupling or a Hubbard U. D3 adds an attraction between pairs of atoms, whose strength goes by their elements and their numbers of neighbours. It is used with Becke–Johnson damping and without its three-body term. D4 has one, but its pair terms differ too, since they depend on charges and have other fitted numbers. In the binding between layers, chains or molecules, that difference outweighed the triples in about half of 38 crystals that we compared. For some elements the pairs' strength can change abruptly with the number of neighbours, which put steps of up to 75 meV per atom in the energies of their measured crystals as we scaled the cells. Such steps turned up with Cr, Mn, Fe, Co, Ni, Ge, Mo, Tc, Ru, Pd, In, Sn, W, Re, Tl and Pb, though seldom with some of them."}, "values": {"volume_Å3_per_atom": 35.08, "density_g_per_cm3": 2.82, "formation_energy_eV_per_atom": -2.009, "band_gap_eV": 5.15, "least_direct_gap_eV": 5.15, "magnetic_order": "none"}, "structure": {"cell": {"a": 6.547}, "sites": [["K", "4a", 0, 0, 0], ["Br", "4b", 0.5, 0.5, 0.5]], "relaxed_in": "r²SCAN+D3", "starting_structure": "a measured one from the Crystallography Open Database", "before_relaxation": {"space_group": "Fm-3m", "cell": {"a": 6.585}, "sites": [["K", "4a", 0, 0, 0], ["Br", "4b", 0.5, 0.5, 0.5]]}}, "measured": ["Measured at an unlisted temperature: a = 6.600 Å (Wyckoff, Crystal Structures, volume 1, 1963; COD 9008650). The relaxed volume is 2.4% smaller.", "The calculation began from the structure of COD 9009734 (the Crystallography Open Database).", "That cell is probably in kX units, and so 0.2% too short, which makes its volume 0.6% too small."], "notes_on_the_results": {"notes": ["Relaxed KBr: space group Fm-3m, 2 atoms in the primitive cell, 35.08 Å³ per atom, 2.82 g/cm³", "Neighbours: K has 6 Br at 3.27 Å [KBr₆ octahedron]. Br has 6 K at 3.27 Å.", "Formation energy: −2.009 eV per atom, from bcc K (space group Im-3m) and solid Br₂ (space group Cmce).", "Magnetism: no moments survive from a start with parallel spins.", "Band gap (r²SCAN+D3): 5.15 eV, direct, at Γ."]}, "run_times": {"this_calculation": ["r²SCAN+D3 single point (2 atoms, 5×5×5 k-mesh, spin-polarised): 2 s on 4 vCPUs (Intel Xeon).", "r²SCAN+D3 relaxation, 2 runs (2 atoms): 3 s (5×5×5 k-mesh, 5 steps) and 7 s (8×8×8 k-mesh, 2 steps) on 4 vCPUs (Intel Xeon).", "r²SCAN+D3 single point with band energies, 2 runs (2 atoms, 5×5×5 k-mesh): 1 s (bands at 47 k-points) and 1 s (bands at 2 k-points) on 4 vCPUs (Intel Xeon).", "s-dftd3, D3 dispersion energies at several volumes (2 atoms): 1 s on 4 vCPUs (AMD EPYC).", "Together these used 60 vCPU-seconds."]}}